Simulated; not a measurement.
{"formula": "TlSbP2S6", "space_group": "P2_1", "property": "point defect", "of": {"defect": "Se on S's site", "site": ["S", "2a", 0.1683, 0.4069, 0.5206]}, "method": {"name": "r²SCAN+rVV10 supercell at one k-point, searched from several starting structures in PBEsol, corrected for its size, and set against HSE06's band edges", "program": "VASP 6.6.1, with our DFT code for the band edges and the permittivity, and pydefect 0.10.1 for the correction", "known_error": "This sort of defect wasn't checked systematically, but donors' levels deeper than 0.1 eV were 0.4 eV from measured ones on average, and anion vacancies' 0.6 eV, and localised holes were up to 0.8 eV too deep; formation energies were 0.5 eV off for Schottky and Frenkel pairs, nearly all in halides, and a like calculation of neutral oxygen vacancies was 0.8 eV off."}, "notes": ["The remaining notes are on the crystal's structure and ground state.", "The gap in r²SCAN+rVV10 is typically 20 to 30% too narrow, by our tests."], "caution": "Some of these results are doubtful; see the notes after them.", "values": {"host_band_gap_eV": 2.63, "stable_charges": [1, 0], "further_charges_may_be_stable": true, "transition_levels": [{"charges": "+1/0", "above_valence_band_eV": 0.11, "below_conduction_band_eV": 2.52}], "formation_energy_with_fermi_level_at_valence_band_top_eV": {"+1": -0.13, "0": -0.01}, "formation_energy_with_fermi_level_in_mid_gap_eV": -0.01, "growth_for_these_energies": {"favours_the_defect": "most", "chemical_potentials_from_elements_at_0_K_eV": {"Se": 0.0, "S": -0.21}, "in_equilibrium_with": ["solid TlSbP₂Se₆ from the Materials Project"]}, "unpaired_electrons": {"+1": 1, "0": 0}}, "structure": {"cell": {"a": 6.592, "b": 7.667, "c": 9.597, "beta": 91.13}, "sites": [["Tl", "2a", 0.1898, 0, 0.006], ["Sb", "2a", 0.3159, 0.7119, 0.4834], ["P", "2a", 0.1939, 0.2917, 0.3259], ["P", "2a", 0.3002, 0.5106, 0.1916], ["S", "2a", 0.0707, 0.7062, 0.7529], ["S", "2a", 0.0897, 0.6964, 0.2291], ["S", "2a", 0.1683, 0.4069, 0.5206], ["S", "2a", 0.3309, 0.4247, 0.0003], ["S", "2a", 0.4123, 0.1014, 0.3245], ["S", "2a", 0.441, 0.0863, 0.6991]], "relaxed_in": "r²SCAN+rVV10", "starting_structure": "a calculated one from the Materials Project"}, "ground_state": {"method": "r²SCAN+rVV10", "program": "our DFT code", "energy_above_hull_meV_per_atom": 0, "magnetic_order": "none"}, "notes_on_the_results": {"notes": ["Charges from +2 to −2 were calculated, in a supercell of 60 atoms whose images lie 10.1 Å apart. There, at one mean-value k-point, away from Γ, VASP relaxed 18 defect structures with PBEsol, and then, with r²SCAN+rVV10, the best at each charge that the defect held. A relaxation stops, often at its first step in the second functional, once it is predicted to gain under 4 meV more in the first or 8 meV in the second, and that gain is counted. One that runs out of steps may have up to 50 meV left. The size correction (after Kumagai and Oba) uses a static permittivity of 13 to 24 by axis. Of three sites it is on the one that is lowest at a charge of 0, by 0.05 and 0.07 eV in PBEsol. Its other charges were started only there, and on another site its levels may differ. Of the six sites that S has, only three were calculated.", "Aligned by the mean electrostatic potential, HSE06's valence-band top lies 0.26 eV below r²SCAN+rVV10's, and its conduction-band bottom 0.22 eV above r²SCAN+rVV10's, whose gap is 2.15 eV with the supercell's settings. These values leave out spin–orbit coupling, which narrows the ground state's gap by 0.06 eV. Unless it is said below, a deep level stays put while those edges move, so its depth changes by that edge's shift.", "At the level (+1/0) the hole is localised on and around one Tl (one with 9 S neighbours). Its energy is taken from the orbital that it empties, in the distorted cell with that orbital filled, since r²SCAN would spread it out, and moves with the valence-band top from r²SCAN to HSE06. In our tests holes that spread this far over their neighbours came out 0.2 to 0.3 eV too deep in a cell of the usual size.", "At a charge of 0, it has 1 P at 2.24 Å and 1 Sb at 2.67 Å, where S had 1 P at 2.08 Å and 1 Sb at 2.56 Å. At a charge of −2, it has 2 Sb at 2.58 to 2.62 Å, 3 S at 2.96 to 3.14 Å and 1 P at 3.06 Å, where S had 1 P at 2.08 Å and 1 Sb at 2.56 Å, and lies 1.2 Å off the site. At a charge of +1 the defect has the localised hole. 28% of its orbital is on one Tl, with 39% in all on three S nearby. The Tl's 9 bonds to S, of 3.24 to 3.50 Å, change by between −0.35 and +0.13 Å. Another bond of 2.72 Å, between one S and one Sb, shortens by 0.17 Å.", "The following capture's numbers are only for information, and aren't settled, since the energy of one of its two charges isn't. At a charge of −2 the defect can capture a hole from the valence-band top, which frees 1.95 eV. The atoms then move, by 19.1 amu^½ Å in mass-weighted distance, and give 1.17 eV to phonons, so the emission peaks at 0.78 eV. Of that relaxation, 0.15 eV is the correction for the cell's size, mostly for the ions' polarisation beyond it. The motion and its forces are only those within the cell. By the forces that set off that motion, the phonons' mean energy is 15 meV, and so the Huang–Rhys factor is 77. That makes the band 0.31 eV wide at half its height in the cold, and 0.59 eV at 300 K. The two states' parabolas cross 0.13 eV up, which is the classical barrier to capture without light. Any error in HSE06's gap passes into these energies. This capture is at the level (−1/−2), 1.95 eV above the valence-band top and 0.69 eV below the conduction-band bottom. That isn't among the levels above, since the state at a charge of −1 misses being stable by 0.13 eV where it comes nearest. In that state, with one unpaired electron and 62% of the atoms' spin on one Sb, it has 1 P at 2.24 Å and 1 Sb at 2.67 Å, where S had 1 P at 2.08 Å and 1 Sb at 2.56 Å.", "At a charge of −2, but for the move of the conduction-band bottom to HSE06's, electrons are bound hardly more deeply than in the perfect crystal, if at all, and may lie on the host. So that charge isn't counted. Whether a charge more negative than 0 is stable isn't known, since that turns on an energy that this method can't give.", "These numbers aren't settled, and are only for information. With the Fermi level at the valence-band top, the formation energy came out at 2.19 eV at a charge of −1 and 4.13 eV at −2. Counted from the valence-band top, the runs put the level (0/−2) at 2.07 eV.", "With the Fermi level less than 0.13 eV above the valence-band top its energy is below zero, so it would form until it had pushed the Fermi level back. When neutral it costs about nothing, so it mixes freely with the host.", "At a charge of +1 the hole is no deeper than so loose a carrier can come out too deep, so it may not be localised at all. The level (+1/0) lies so near the valence-band top that the charge +1 may not be stable. An electron that might trap itself beside it wasn't sought. Only the nearest neighbours are listed, so longer bonds may be left out. In such a compound of Tl, HSE06's gap may be too wide as well as too narrow, and the levels' depths err with it. The edges' error also passes into the formation energies of charged states, and of those with a shallow or localised carrier."]}, "run_times": {"this_property": ["Our DFT code, r²SCAN single point (20 atoms, 24 k-points): 18 s on 4 vCPUs (AMD EPYC).", "Our DFT code, r²SCAN single point (20 atoms, 80 k-points): 13 s on 16 vCPUs (AMD EPYC).", "Our DFT code, r²SCAN single point with band energies, 3 runs (20 atoms, 24 k-points): from 12 s (bands at 20 k-points) to 23 s (bands at 74 k-points) on 16 vCPUs (AMD EPYC), summing to 51 s.", "Our DFT code, HSE06 single point with band energies (20 atoms, 24 k-points, bands at 3 k-points): 1.8 min on 32 vCPUs (Intel Xeon).", "Our DFT code, r²SCAN single point with band energies (20 atoms, 36 k-points, bands at 4 k-points): 36 s on 4 vCPUs (Intel Xeon).", "Our DFT code, r²SCAN DFPT Γ-point phonons, permittivity and Born charges with their ground state (20 atoms, 36 k-points, further k-points of its own for the field's response): 67 s on 16 vCPUs (AMD EPYC).", "pydefect, finite-size charge corrections, 23 runs: 2 to 4 s each on 4 vCPUs (AMD EPYC), summing to 49 s.", "Its runs, timed or not, include those on the perfect crystal, and any on an element, but not those behind its hull of competing phases."]}}